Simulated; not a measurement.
{"formula": "Ti4C3N", "space_group": "R-3m", "property": "surface energy and work function", "of": {"face": "(0 1 -1 2)", "termination": "half a plane of C, with 2 Ti at 0.65 Å beneath it as cut"}, "method": {"name": "r²SCAN on a slab", "program": "dft", "known_error": "In our r²SCAN tests, work functions were 0.2 eV too low on average and up to 0.7 (37 faces of 16 crystals), and five elements' mean surface energies within 21% of measurement; compounds' are untested."}, "notes": ["The surface stress is rough: in our test on one face of a metal, it went from 0.8 to 1.9 N/m with the mesh and the thickness.", "The cut leaves half of one plane on each side, and a face that ends in a whole plane can have very different values.", "The cut breaks 45.6 Ti–Ti (3.02 to 3.08 Å), 26.0 Ti–C (2.12 to 2.18 Å) and 6.5 Ti–N (2.17 Å) bonds per nm², for the two new faces together.", "The slab is bare and stoichiometric. A learned potential (PET-OMat) chose its cut and starting positions, from which r²SCAN relaxed it. A reconstruction may have been missed, and no other thickness was tried."], "values": {"surface_energy_J_per_m2": 3.21, "work_function_eV": 4.5, "tensile_surface_stress_averaged_over_directions_N_per_m": -0.3, "outer_atoms_move_out_from_slab_middle_A": {"C": -0.08}}, "structure": {"cell": {"a": 3.044, "c": 29.805}, "sites": [["Ti", "6c", 0, 0, 0.1241], ["Ti", "6c", 0, 0, 0.3746], ["C", "3a", 0, 0, 0], ["C", "6c", 0, 0, 0.2487], ["N", "3b", 0, 0, 0.5]], "relaxed_in": "r²SCAN", "starting_structure": "a calculated one from the Materials Project", "slab": {"atoms": 64, "thickness_A": 10.4, "surface_cell": {"a": 6.09, "b": 10.09, "gamma": 90.0}}}, "ground_state": {"method": "r²SCAN", "program": "dft", "energy_above_hull_meV_per_atom": 6, "magnetic_order": "none"}, "notes_on_the_results": {"notes": ["Another cut of this face gives 3.08 J/m²."]}, "run_times": {"this_property": ["The learned potential PET-OMat, first guess at the structure, which DFT may not use (8 atoms): 15 s on 4 vCPUs (Intel Xeon).", "The learned potential PET-OMat, screening and relaxations of candidate slabs, 3 runs (at most 112 atoms): from 27 s (1 face) to 2.4 min (13 faces) on 16 vCPUs, summing to 3.3 min.", "r²SCAN relaxation in a fixed cell (40 atoms, 36 k-points, cell with vacuum, 5 steps): 4 s on one H100 GPU.", "r²SCAN relaxation in a fixed cell, 3 runs (cell with vacuum, 5 steps): from 32 s (32 atoms, 84 k-points) to 85 s (64 atoms, 24 k-points) on 16 vCPUs (AMD EPYC), summing to 3.0 min.", "r²SCAN single point, 7 runs: from 28 s (40 atoms, 90 k-points, cell with vacuum) to 94 s (64 atoms, 54 k-points, cell with vacuum) on 16 vCPUs, summing to 5.9 min.", "Together these used 3.3 vCPU-hours and 4 s of an H100.", "These runs were for 4 cuts of its faces together."]}}